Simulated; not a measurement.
{"step": "Rh(EtCp)(cod)* → Rh(cod)* + (EtCp)*", "covered_by": "CO*, 9 in the cell, or 5.7 a nm²", "abbreviations": {"EtCp": "ethylcyclopentadienyl, C7H9", "cod": "1,5-cyclooctadiene, C8H12"}, "face": "Rh(111)", "about": "Part of a network of reactions for the thermal atomic layer deposition of Rh on itself. The slab was cut from the crystal at rev-vdW-DF2's lattice (a = 3.811 Å), and is 6.6 Å thick, with its lowest 50% of atoms held. In rev-vdW-DF2's tests of this slab with Cl, CO and an adatom, a finer k-mesh than the energies' moved an energy of adsorption by up to 0.01 eV (0.6%), a wider cell (where the site was the same) by 0.04 eV (2.1%), and more held layers by 0.06 eV (3.0%), where the percentages are of those energies' mean size. The clean slab has no moment in rev-vdW-DF2, but r²SCAN+rVV10 has a magnetic state that is 3 meV an atom lower, which isn't used.", "method": "Plane-wave PAW DFT in our DFT code. rev-vdW-DF2 made the structures and vibrations, from starts that learned potentials proposed, and r²SCAN+rVV10, optB88-vdW and RPBE are single points on those structures. optB88-vdW is close kin to rev-vdW-DF2, so their agreement shows little. RPBE has no dispersion, so it binds large fragments too weakly, to the slab and to each other. A star marks what is adsorbed. Energies are electronic, with no zero-point energy unless they say so. PET-MAD ran with D3 dispersion. The slab is Rh100, with its lowest 50 atoms held, in a cell of 1.57 nm² by 27.5 Å, with a dipole correction. Its k-mesh is 2×2 shifted for structures and 3×3 for energies, which are extrapolated from a Gaussian smearing of 0.2 eV. Each energy had a search for lower electronic states. rev-vdW-DF2's also tested for a magnet, and the other methods have spin only where it found one. In a bond or a structure the slab's atoms are marked (s) and the layer's (l), and z is from the slab's highest atom under the layer alone. Atoms count as bonded within 1.22 times the sum of their covalent radii plus 0.1 Å, and hollows of different stacking aren't told apart. Wavenumbers are with the slab held still, so by the reduced mass the stretch of a bond to one of its atoms is too low, by up to about half where that atom is much the lighter. The layer is held still too, so the stretch of a heavy atom's bond to one of its light atoms can be several times too low. The layer's copies are spectators, and whatever the equation names is added to them. Every structure has that same count, which stay whole on the slab but are arranged anew, and its energy is taken against the layer alone, as its own search arranged it, which needn't be the lowest way. What is added can squeeze the spectators into the rest of a small cell, which can cost more than on a wide face at this coverage. Only a metal atom that is added, bare or in a complex, may bond to spectators, and not if one of its ligands is their like. Any other bond to one counts as another species, and so as another step. Whether such a layer would form, or last at a process's temperature, isn't tested here. Each reactant and product is at its lowest found, in a cell of its own with the whole layer. But Rh(EtCp)(cod)* was sought by landing the free molecule, so a lower form may lie behind a barrier. A path may pass through such a form, and the values still count from the given one.", "the_layer_alone_in_rev-vdW-DF2": {"copies_by_their_bonds": {"C to 3 Rh": 9}}, "search": "The learned potential PET-MAD began 32 scans, tried tops in 176 further arrangements of the spectators, and refined the lowest. DFT tried 4 of its lowest paths, and a lower one may exist. Moves between sites, of the spectators too, are taken to be faster than the step.", "known_errors": ["Against 15 barriers of small molecules on Ru, Rh, Ir and NiAl, derived from measurements (three are those of functionals that match molecular beams, one of them RPBE), the mean absolute error was 0.41 eV (46% of the mean size) in rev-vdW-DF2, 0.50 (55%) in r²SCAN+rVV10, 0.35 (39%) in optB88-vdW and 0.16 (18%) in RPBE. On average rev-vdW-DF2 put the 7 from the gas 0.56 eV (77%) too low, the 5 splittings on the surface 0.29 eV (31%) too low and the 3 recombinations 0.28 eV (22%) too high. In rev-vdW-DF2, 29 differences between them of over 0.2 eV (0.87 on average) were 58% off, and 86% had the right sign. So rev-vdW-DF2 missed our pass mark (0.2 eV and 25%, with differences under 50% off and 85% right in sign). RPBE met it. Trends between faces are barely tested. No measured case had a halogen, a precursor or a large ligand, or was on Mo or a silicide.", "In all 26 whole reactions that were checked against tabulated enthalpies (of metal halides, carbonyls and RuO₄), all four methods put the way from the gaseous precursor to the film too far uphill, by a mean 1.6 to 1.9 eV a molecule (47% to 57% of the mean size). Their spread doesn't show this error, and how it's shared among the steps is unknown.", "That check is of clean faces. Among spectators only two values were checked, water's binding among O on Ru and CO's barrier to burning among O on Rh (with 0.44 of a layer, against the measured 0.5), and the mean absolute error was 0.18 eV (20% of the mean size) in rev-vdW-DF2, 0.33 (37%) in r²SCAN+rVV10, 0.18 (21%) in optB88-vdW and 0.27 (30%) in RPBE. These are too few for a pass.", "A lower arrangement may exist. A fragment that is no step's reactant has seldom had such a start.", "It found one for 1 of the 2 that had none.", "In 14 random cases with no spin in the narrower cells, VASP's r²SCAN+rVV10 gave the saddles' heights over their two ends within 0.008 eV of this program's on average (1.0% of their mean size), and 0.04 eV at worst."], "outcome": "The top is a saddle that was converged on DFT's forces, with a negative curvature along its mode. DFT relaxations from its two sides gave the structures before and after it. Those could stop at 0.05 eV/Å, so either may be a shelf and no true minimum. The saddle's mode hardly changes the reacting Rh–C distance, so it's mainly another motion, such as a turn, a slide or an approach to the slab.", "top_above_the_reactants_eV": {"covered": {"rev-vdW-DF2": 0.3, "r²SCAN+rVV10": 0.27, "optB88-vdW": 0.31, "RPBE": 0.21, "range": "0.10 eV, 37% of their mean size (0.04 eV without RPBE)"}}, "top_above_the_free_molecule_eV": {"covered": {"rev-vdW-DF2": -2.28, "r²SCAN+rVV10": -2.84, "optB88-vdW": -2.43, "RPBE": 0.23, "range": "3.07 eV, 158% of their mean size (0.56 eV without RPBE)", "signs": "differ, but only by RPBE's"}}, "rates": {"about": "By transition-state theory, at kT/h over the highest in free energy of the top and the two sides, with no tunnelling, diffusion or count of equivalent paths. Where two fragments meet, a constant is per site, and is to be multiplied by both coverages. The adsorbate's atoms vibrate harmonically on a rigid slab, with imaginary modes and those under 50 cm⁻¹ raised to that, which understates the entropy of what is loosely bound. They leave out the layer's own vibrations and the entropy of its arrangements. The products apart have no energy here, so no rise to them is counted.", "°C": [200, 300, 400], "forward": {"rev-vdW-DF2_zero_point_change_to_the_top_eV": 0.01, "rev-vdW-DF2_prefactor_over_the_top_at_300_°C_per_s": "3.1e+12", "log10_rate_constant_per_s": {"rev-vdW-DF2": [9.2, 9.8, 10.2], "r²SCAN+rVV10": [9.5, 10.0, 10.4], "optB88-vdW": [9.2, 9.7, 10.1], "RPBE": [10.2, 10.6, 10.9], "range": [1.0, 0.9, 0.8], "range_without_RPBE": [0.3, 0.3, 0.3]}}, "from_the_gas": {"about": "Of an ideal gas that is trapped at every collision, and then either leaves or takes this step, on 15 sites a nm². It assumes a free way to where the path begins, which may be a ready hole in the layer, so the real chance may be orders of magnitude lower.", "collisions_per_site_and_s_at_10_Pa": [4600.0, 4200.0, 3900.0], "log10_chance_per_collision_if_the_way_in_is_free": {"rev-vdW-DF2": [0.0, 0.0, 0.0], "r²SCAN+rVV10": [0.0, 0.0, 0.0], "optB88-vdW": [0.0, 0.0, 0.0], "RPBE": [-8.3, -7.8, -7.4], "range": [8.3, 7.8, 7.4], "range_without_RPBE": [0.0, 0.0, 0.0]}}}, "in_rev-vdW-DF2": {"apart": {"Rh(EtCp)(cod)*": "C to 1 Rh (×4)"}, "along_the_path": {"before": {"eV_against_the_top_on_the_structures_mesh": -0.14, "parting_Rh1–C14_Å": 2.23, "bonded": "C to 1 Rh (×5)"}, "top": {"eV_against_the_top_on_the_structures_mesh": 0.0, "parting_Rh1–C14_Å": 2.28, "bonded": "C to 1 Rh (×5)"}, "after": {"eV_against_the_top_on_the_structures_mesh": -0.9, "parting_Rh1–C14_Å": 3.63, "bonded": "C to 1 Rh (×5); Rh to a spectator's O (×2)"}}, "at_the_top": {"bonds_to_the_slab_Å": {"C9–Rh(s)": [2.21], "C10–Rh(s)": [2.22], "C12–Rh(s)": [2.12], "C14–Rh(s)": [2.17], "C16–Rh(s)": [2.23]}, "own_bonds_Å": {"C2–C6": 1.54, "C6–C9": 1.51, "C9–C10": 1.44, "Rh1–C12": 2.41, "C10–C12": 1.48, "Rh1–C14": 2.28, "C12–C14": 1.49, "C9–C16": 1.48, "C14–C16": 1.44, "Rh1–C18": 2.1, "Rh1–C20": 2.12, "C18–C20": 1.42, "C20–C22": 1.52, "C22–C25": 1.54, "Rh1–C28": 2.1, "C25–C28": 1.51, "Rh1–C30": 2.11, "C28–C30": 1.42, "C30–C32": 1.52, "C18–C35": 1.51, "C32–C35": 1.54}, "bader_charge_e": 0.6, "bader_charges_e": {"Rh1": 0.49, "C2": 0.03, "C6": 0.06, "C9": -0.06, "C10": -0.09, "C12": -0.16, "C14": -0.2, "C16": -0.1, "C18": -0.07, "C20": -0.07, "C22": 0.05, "C25": 0.05, "C28": -0.06, "C30": -0.07, "C32": 0.05, "C35": 0.06}, "work_function_eV": {"the_layer_alone": 6.86, "with_it": 4.71}, "wavenumbers_cm-1": "36i 31 36 44 51 69 71 92 98 144 170 172 179 207 211 233 263 325 332 359 376 377 390 450 469 472 501 543 580 589 636 665 673 700 713 764 770 776 784 810 823 834 860 862 880 883 884 915 940 947 952 963 979 989 994 1012 1016 1027 1057 1068 1144 1146 1157 1170 1180 1202 1213 1223 1224 1241 1280 1281 1285 1287 1304 1316 1325 1351 1358 1361 1384 1413 1420 1424 1439 1440 1443 1449 1454 1467 2786 2867 2902 2912 2914 2940 2956 2963 2967 2974 2983 2995 3001 3003 3008 3013 3019 3025 3044 3085 3086", "to_the_nearest_spectators_Å": ["H29–O(l) 2.49", "H13–O(l) 2.52", "H11–O(l) 2.53"], "structure_Å": "Rh1 0.00 0.00 4.02; C2 2.57 -3.37 4.35; H3 2.91 -2.40 4.74; H4 3.13 -4.17 4.86; H5 1.51 -3.49 4.61; C6 2.78 -3.45 2.83; H7 3.86 -3.35 2.61; H8 2.47 -4.45 2.47; C9 2.01 -2.38 2.11; C10 2.41 -0.99 2.06; H11 3.35 -0.63 2.46; C12 1.21 -0.13 1.94; H13 1.19 0.89 2.41; C14 0.04 -1.06 2.00; H15 -1.01 -0.75 2.20; C16 0.53 -2.41 2.05; H17 -0.05 -3.25 2.44; C18 1.19 0.77 5.56; H19 2.15 1.04 5.11; C20 0.11 1.66 5.33; H21 0.30 2.51 4.67; C22 -1.11 1.78 6.23; H23 -0.83 1.53 7.27; H24 -1.44 2.82 6.24; C25 -2.26 0.88 5.74; H26 -2.96 0.64 6.56; H27 -2.85 1.43 4.99; C28 -1.77 -0.39 5.08; H29 -2.47 -0.83 4.37; C30 -0.73 -1.23 5.57; H31 -0.71 -2.25 5.18; C32 -0.01 -1.02 6.90; H33 -0.69 -0.52 7.61; H34 0.23 -2.00 7.33; C35 1.28 -0.20 6.72; H36 1.55 0.34 7.65; H37 2.12 -0.89 6.52; Rh(s) 2.58 -1.89 0.04; Rh(s) 1.24 0.44 -0.10; Rh(s) -0.13 -1.88 -0.01; O(l) -4.17 -0.87 2.55; O(l) 1.34 3.40 2.55; O(l) 5.20 1.10 2.51"}}, "notes": ["The clean face's top is no saddle."], "doubts": ["The barrier to getting through the layer from the gas has no estimate here, and may be what limits this step."], "run_times": ["a search for a fragment's layers with the learned potential PET-MAD (162 atoms): 3,281 s on 16 vCPUs (AMD EPYC).", "anneals by molecular dynamics, and relaxations with a learned potential, and not DFT (118 atoms): 119 s on one shared H100.", "relaxations with a learned potential, and not DFT (118 atoms): 2 s on one shared H100.", "rev-vdW-DF2 relaxation of a slab in our DFT code, 4 runs (118 atoms): 148 to 1,410 s each on 16 vCPUs (AMD EPYC, Intel Xeon).", "rev-vdW-DF2 single point on a slab in our DFT code, with a search for lower electronic states, 4 runs (118 to 155 atoms): 60 to 3,978 s each on 16 vCPUs (AMD EPYC, Intel Xeon).", "a search for a fragment's poses with the learned potential PET-MAD (137 atoms): 1,999 s on 16 vCPUs (Intel Xeon).", "a search for a step's saddles with the learned potential PET-MAD, 2 runs (137 to 155 atoms): 4,645 to 7,068 s each on 16 vCPUs (Intel Xeon).", "a search for a fragment's poses among spectators with the learned potential PET-MAD (155 atoms): 630 s on 16 vCPUs (AMD EPYC).", "rev-vdW-DF2 search for a saddle and its ends in our DFT code, with the learned potential PET-MAD choosing the steps, 2 runs (155 atoms): 16,425 to 29,293 s each on 16 vCPUs (Intel Xeon).", "r²SCAN+rVV10 single point on a slab in our DFT code, with a search for lower electronic states, 2 runs (118 to 155 atoms): 494 to 772 s each on 16 vCPUs (AMD EPYC, Intel Xeon).", "optB88-vdW single point on a slab in our DFT code, with a search for lower electronic states, 2 runs (118 to 155 atoms): 214 to 256 s each on 16 vCPUs (AMD EPYC, Intel Xeon).", "RPBE single point on a slab in our DFT code, with a search for lower electronic states, 2 runs (118 to 155 atoms): 209 to 326 s each on 16 vCPUs (Intel Xeon).", "rev-vdW-DF2 relaxation of a held top in our DFT code, with the learned potential PET-MAD choosing the steps (155 atoms): 173 s on 16 vCPUs (AMD EPYC).", "rev-vdW-DF2 force constants of an adsorbate by finite differences in our DFT code, 7 runs (155 atoms): 3,932 to 5,270 s each on 16 vCPUs (Intel Xeon)."]}